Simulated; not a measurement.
{"formula": "Ti4SnO10", "space_group": "P-1", "property": "electric field gradients and quadrupole couplings", "method": {"name": "r²SCAN", "program": "dft", "known_error": "In our tests on 74 crystals, 83 quadrupole couplings of various elements lay typically 10% from the measured ones, and within 25% four times in five, though small ones can be far off."}, "notes": ["The gradients are for atoms at rest. Vzz is the tensor's principal value of largest size. A coupling is the size of eQVzz/h, for the isotope's tabulated quadrupole moment Q (Stone, IAEA, INDC(NDS)-0833, 2021). A site's number counts its element's sites in the structure's order.", "Spin–orbit coupling is left out, which can move the gradients at and beside Sn. In our tests it moved some heavy elements' by next to nothing, and Bi's in Bi₂Se₃ by over half.", "The remaining notes are on the crystal's structure and ground state.", "The gap in r²SCAN is typically 20 to 30% too narrow, by our tests."], "caution": "Some of these results are doubtful; see the notes after them.", "structure": {"cell": {"a": 4.641, "b": 5.525, "c": 12.885, "alpha": 101.91, "beta": 90.05, "gamma": 90.03}, "sites": [["Ti", "1a", 0, 0, 0], ["Ti", "1e", 0.5, 0.5, 0], ["Ti", "2i", 0.0006, 0.5774, 0.4009], ["Ti", "2i", 0.4835, 0.9136, 0.5986], ["Ti", "2i", 0.4972, 0.2968, 0.1996], ["Sn", "2i", 0.0023, 0.7988, 0.2011], ["O", "2i", 0.1949, 0.3458, 0.4625], ["O", "2i", 0.1959, 0.1449, 0.6542], ["O", "2i", 0.2004, 0.5324, 0.265], ["O", "2i", 0.1998, 0.7443, 0.0555], ["O", "2i", 0.1988, 0.9362, 0.8642], ["O", "2i", 0.3018, 0.2481, 0.0624], ["O", "2i", 0.2985, 0.6488, 0.6614], ["O", "2i", 0.3084, 0.8442, 0.4604], ["O", "2i", 0.3179, 0.0449, 0.2625], ["O", "2i", 0.3171, 0.4443, 0.8607]], "relaxed_in": "r²SCAN", "starting_structure": "a calculated one from the Materials Project"}, "values": {"sites": {"Ti1": {"Vzz_1e21_V_per_m2": 2.7, "asymmetry": 0.83, "Vzz_axis": "towards a neighbouring O", "isotope": "49Ti", "quadrupole_coupling_size_MHz": 16.1, "highest_NQR_line_MHz": 3.2}, "Ti2": {"Vzz_1e21_V_per_m2": 2.25, "asymmetry": 0.77, "Vzz_axis": "at 61° to its shortest bond (to O)", "isotope": "49Ti", "quadrupole_coupling_size_MHz": 13.4, "highest_NQR_line_MHz": 2.7}, "Ti3": {"Vzz_1e21_V_per_m2": -2.63, "asymmetry": 0.72, "Vzz_axis": "at 41° to its shortest bond (to O)", "isotope": "49Ti", "quadrupole_coupling_size_MHz": 15.7, "highest_NQR_line_MHz": 3.18}, "Ti4": {"Vzz_1e21_V_per_m2": -2.4, "asymmetry": 0.04, "Vzz_axis": "at 89° to its shortest bond (to O)", "isotope": "49Ti", "quadrupole_coupling_size_MHz": 14.4, "highest_NQR_line_MHz": 3.08}, "Ti5": {"Vzz_1e21_V_per_m2": 2.46, "asymmetry": 0.69, "Vzz_axis": "at 63° to its shortest bond (to O)", "isotope": "49Ti", "quadrupole_coupling_size_MHz": 14.7, "highest_NQR_line_MHz": 2.99}, "Sn": {"Vzz_1e21_V_per_m2": -3.6, "asymmetry": 0.98}, "O1": {"Vzz_1e21_V_per_m2": 2.67, "asymmetry": 0.79, "isotope": "17O", "quadrupole_coupling_size_MHz": 1.66, "highest_NQR_line_MHz": 0.453}, "O2": {"Vzz_1e21_V_per_m2": -4.91, "asymmetry": 0.88, "isotope": "17O", "quadrupole_coupling_size_MHz": 3.04, "highest_NQR_line_MHz": 0.82}, "O3": {"Vzz_1e21_V_per_m2": -4.95, "asymmetry": 0.94, "isotope": "17O", "quadrupole_coupling_size_MHz": 3.07, "highest_NQR_line_MHz": 0.82}, "O4": {"Vzz_1e21_V_per_m2": -4.64, "asymmetry": 0.96, "isotope": "17O", "quadrupole_coupling_size_MHz": 2.87, "highest_NQR_line_MHz": 0.765}, "O5": {"Vzz_1e21_V_per_m2": -4.63, "asymmetry": 0.95, "isotope": "17O", "quadrupole_coupling_size_MHz": 2.87, "highest_NQR_line_MHz": 0.764}, "O6": {"Vzz_1e21_V_per_m2": -3.24, "asymmetry": 0.64, "isotope": "17O", "quadrupole_coupling_size_MHz": 2.01, "highest_NQR_line_MHz": 0.564}, "O7": {"Vzz_1e21_V_per_m2": -2.92, "asymmetry": 0.57, "isotope": "17O", "quadrupole_coupling_size_MHz": 1.81, "highest_NQR_line_MHz": 0.512}, "O8": {"Vzz_1e21_V_per_m2": -3.14, "asymmetry": 0.76, "isotope": "17O", "quadrupole_coupling_size_MHz": 1.94, "highest_NQR_line_MHz": 0.535}, "O9": {"Vzz_1e21_V_per_m2": 5.71, "asymmetry": 0.69, "isotope": "17O", "quadrupole_coupling_size_MHz": 3.53, "highest_NQR_line_MHz": 0.983}, "O10": {"Vzz_1e21_V_per_m2": 5.69, "asymmetry": 0.74, "isotope": "17O", "quadrupole_coupling_size_MHz": 3.52, "highest_NQR_line_MHz": 0.972}}}, "ground_state": {"method": "r²SCAN", "program": "dft", "energy_above_hull_meV_per_atom": 30, "magnetic_order": "none"}, "notes_on_the_results": {"notes": ["Where the asymmetry is near 1, Vzz's sign and axis say little."]}, "run_times": {"this_property": ["r²SCAN single point with electric field gradients (30 atoms, 140 k-points): 20 s on 16 vCPUs (AMD EPYC)."]}}